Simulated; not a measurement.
{"reaction": "SeMe(hmds) → SeMe + hmds", "what": "Loss of hmds from (bis(trimethylsilyl)amido)(methyl)selenium as a radical, in the gas", "ligands": {"Me": "methyl", "hmds": "bis(trimethylsilyl)amido"}, "about": "Each species is calculated as one uncharged molecule in vacuum, in its lowest form found, whatever its form in a real solid, liquid or vapour. Molecules are chosen to fill series, and some have never been made.", "series": ["Loss of hmds from MMe(hmds) as a radical, in the gas", "Loss of X from SeMeX as a radical, in the gas", "Loss of hmds from Se(hmds)Z as a radical, in the gas"], "method": {"program": "The DFT code, in Gaussian basis sets, with all electrons and scalar relativity (X2C).", "structures": "Shapes, conformers and spins were searched with the learned potential OrbMol-v2. The lowest few of each spin were then relaxed in PBE0-D3(BJ), which also gave the harmonic vibrations. That used x2c-TZVPPall on C and H, and the energies' basis on other atoms.", "energies": "Single points on those structures, each with a search for lower electronic states, in x2c-TZVPPall (quadruple zeta from K on) with added diffuse functions, and with no counterpoise correction. Open shells are unrestricted, and so is a singlet where that lowers it. Each species has the spin that is lowest in ωB97M-V, which is the main method. ωB97M(2) is a double hybrid.", "CCSD(T)": "On restricted Hartree–Fock orbitals, in x2c-TZVPPall, plus MP2's change on going to x2c-QZVPPall with added diffuse functions. Hf to Hg instead have cc-pwCVTZ-PP and cc-pwCVQZ-PP, with core potentials. The valence is correlated, with any shells just under it, and the rest is frozen. It isn't extrapolated to a complete basis.", "thermal_terms": "An ideal gas at 1 bar, of rigid rotors with PBE0-D3(BJ)'s unscaled harmonic vibrations. The entropy of modes under about 100 cm⁻¹ is damped by Grimme's formula. Only one conformer counts, so entropies and free energies of floppy molecules are rough. All the methods share these terms, and the spin–orbit shift.", "charges_and_bond_orders": "Intrinsic charges and spin populations come from the DFT code's own form of intrinsic atomic orbitals, and bond orders are Wiberg–Mayer indices in similar orbitals.", "spin_orbit_coupling": "Only degenerate radicals' first-order lowering is counted, from their PBE0 orbitals, or for a free atom from the DFT code's built-in PBE atom."}, "check_against_measurements": "This reaction counts as unchecked, as the check had too few cases like it. On 36 measured main-group bond enthalpies (nearly all to H, halogens or alkyls, and none of them to Ga or In), ωB97M-V is off by a mean of 10 kJ/mol (3.1%), and passes the marks that were set beforehand.", "check_of_the_search": "Of 139 random reactions that were searched again, with 2.5 times the effort and other random starts, 0 of 263 species and 2 of 32 saddles came out over 4 kJ/mol lower. The largest fall in a barrier was 41 kJ/mol (13%). The reaction enthalpies moved by a mean of 0.1 kJ/mol (0.04%). That leaves out 1 whose repeat hadn't ended.", "products_less_reactants": {"enthalpy_at_298_K_kJ_per_mol": {"ωB97M-V": 257.4, "PBE0-D3(BJ)": 254.0, "r²SCAN-D4": 237.4, "ωB97M(2)": 271.0, "CCSD(T)": 266.6}, "agreement": "The 5 values agree on its sign. They span 34 kJ/mol, or 13% of ωB97M-V's.", "its_parts_kJ_per_mol": {"ωB97M-V electronic energy": 279.7, "spin–orbit shift": -10.4, "PBE0-D3(BJ) zero-point energy": -14.9, "heating to 298 K": 3.0}, "PBE0-D3(BJ)_entropy_at_298_K_J_per_mol_K": 198, "ωB97M-V_Gibbs_energy_at_1_bar_kJ_per_mol": {"298 K": 198, "500 K": 158, "700 K": 119}, "D3(BJ)_dispersion's_part_of_PBE0's_value_kJ_per_mol": 25.1}, "the_broken_bond_in_PBE0-D3(BJ)": {"ligand": "hmds", "distances_Å": {"Se–N": 1.864}, "bond_order": 0.94, "relaxed_force_constant_N_per_m": 297, "ligand's_intrinsic_charge_e": -0.24, "ligand's_Bader_charge_e": -0.34, "electronic_energy_to_part_the_unrelaxed_fragments_kJ_per_mol": 288, "their_relaxation_afterwards_kJ_per_mol": {"the rest": 0, "the ligand": -12}}, "ceilings_on_the_rate": {"method": "A rough ceiling, as no path was searched: the equilibrium constant, times the rate at which the two products would rejoin if every collision of hard spheres 5 Å across did so, and at most kT/h. A barrier to rejoining, a change of spin or the need to line up makes the real rate lower, perhaps by powers of ten. It's the forward rate alone, in the high-pressure limit, so a small molecule at a reactor's pressure can be far slower, and a surface far faster. The rates aren't checked against measurements, and an error of 10 kJ/mol changes one 8-fold at 300 °C. The methods share their entropies, whose error can be tenfold too, and isn't in the spread.", "200 °C": {"log10_of_the_rate_per_s": {"ωB97M-V": -8.4, "PBE0-D3(BJ)": -8.0, "r²SCAN-D4": -6.1, "ωB97M(2)": -9.9, "CCSD(T)": -9.4}, "spread_across_methods_in_powers_of_ten": 3.7, "in_ωB97M-V": {"set_by": "the products' parting", "ΔH_kJ_per_mol": 256, "log10_of_the_prefactor_of_exp(−ΔH/RT)_per_s": 19.9}}, "300 °C": {"log10_of_the_rate_per_s": {"ωB97M-V": -3.5, "PBE0-D3(BJ)": -3.1, "r²SCAN-D4": -1.6, "ωB97M(2)": -4.7, "CCSD(T)": -4.3}, "spread_across_methods_in_powers_of_ten": 3.1, "in_ωB97M-V": {"set_by": "the products' parting", "ΔH_kJ_per_mol": 255, "log10_of_the_prefactor_of_exp(−ΔH/RT)_per_s": 19.8}}, "400 °C": {"log10_of_the_rate_per_s": {"ωB97M-V": 0.0, "PBE0-D3(BJ)": 0.2, "r²SCAN-D4": 1.5, "ωB97M(2)": -1.1, "CCSD(T)": -0.7}, "spread_across_methods_in_powers_of_ten": 2.6, "in_ωB97M-V": {"set_by": "the products' parting", "ΔH_kJ_per_mol": 255, "log10_of_the_prefactor_of_exp(−ΔH/RT)_per_s": 19.7}}}, "species": [{"species": "SeMe(hmds)", "name": "(bis(trimethylsilyl)amido)(methyl)selenium", "formula": "C7H21NSeSi2", "spin": "singlet", "starts_relaxed": {"by the learned potential": 32, "by DFT, until clearly higher": 2}, "in_PBE0-D3(BJ)": {"bonds_to_the_centre": [{"ligand": "Me", "count": 1, "distances_Å": {"Se–C": 1.939}, "bond_order": 0.99, "relaxed_force_constant_N_per_m": 255, "ligand's_intrinsic_charge_e": -0.07}, {"ligand": "hmds", "count": 1, "distances_Å": {"Se–N": 1.864}, "bond_order": 0.94, "relaxed_force_constant_N_per_m": 297, "ligand's_intrinsic_charge_e": -0.24}], "angles_degrees": {"C–Se–N": [100]}, "centre's_charge_e": {"intrinsic": 0.31, "Bader": 0.43}, "dipole_moment_D": 0.88, "highest_filled_level_eV": -6.17, "orbital_gap_eV": 5.87, "zero_point_energy_kJ_per_mol": 699.6, "entropy_at_298_K_J_per_mol_K": 585, "strongest_harmonic_infrared_bands_[cm⁻¹,km/mol]": [[838, 161], [862, 247], [882, 202], [988, 439], [1268, 162]], "atoms_Å": "Se 0.000 0.000 0.000; C -0.038 1.065 1.620; H -0.276 2.097 1.378; H 0.964 1.005 2.046; H -0.762 0.654 2.319; C -1.130 3.089 -1.161; Si -1.841 1.485 -1.812; C -3.613 1.818 -2.316; C -0.888 0.957 -3.334; N -1.756 0.248 -0.577; Si -2.768 -1.105 -0.118; C -4.559 -0.791 -0.563; C -2.207 -2.665 -0.986; C -2.690 -1.364 1.735; H -1.205 3.861 -1.932; H -0.078 2.989 -0.893; H -1.682 3.440 -0.286; H -4.248 2.069 -1.466; H -3.610 2.676 -2.994; H -4.067 0.982 -2.848; H -1.306 0.038 -3.753; H -0.932 1.728 -4.107; H 0.162 0.775 -3.100; H -4.735 -0.777 -1.638; H -5.154 -1.607 -0.142; H -4.933 0.143 -0.141; H -2.826 -3.517 -0.695; H -2.279 -2.552 -2.070; H -1.170 -2.903 -0.739; H -3.034 -0.479 2.273; H -1.680 -1.606 2.071; H -3.341 -2.197 2.013"}}, {"species": "SeMe", "name": "methylselenium", "formula": "CH3Se", "spin": "doublet", "⟨S²⟩_in_ωB97M-V": 0.753, "starts_relaxed": {"by the learned potential": 16, "by DFT, until clearly higher": 3}, "in_PBE0-D3(BJ)": {"bonds_to_the_centre": [{"ligand": "Me", "count": 1, "distances_Å": {"Se–C": 1.932}, "bond_order": 1.06, "relaxed_force_constant_N_per_m": 264, "ligand's_intrinsic_charge_e": -0.04}], "centre's_charge_e": {"intrinsic": 0.04, "Bader": 0.06}, "centre's_intrinsic_spin_population": 0.99, "dipole_moment_D": 1.49, "highest_filled_level_eV": -6.3, "orbital_gap_eV": 2.54, "zero_point_energy_kJ_per_mol": 92.3, "entropy_at_298_K_J_per_mol_K": 254, "strongest_harmonic_infrared_bands_[cm⁻¹,km/mol]": [[520, 29], [1366, 6], [1459, 12], [3056, 5], [3144, 7]], "atoms_Å": "Se 0.000 0.000 0.000; C -0.362 -0.458 -1.841; H -1.317 -0.046 -2.160; H 0.434 0.002 -2.432; H -0.327 -1.535 -1.984"}}, {"species": "hmds", "name": "bis(trimethylsilyl)aminyl radical", "formula": "C6H18NSi2", "smiles": "C[Si](C)(C)[N][Si](C)(C)C", "spin": "doublet", "⟨S²⟩_in_ωB97M-V": 0.754}], "run_times": ["search over shapes, conformers and spins, with the learned potential OrbMol-v2, 3 runs (5 to 32 atoms): 17 to 257 s each on 4 vCPUs (AMD EPYC, Intel Xeon).", "PBE0-D3(BJ) relaxations and vibrations, in the DFT code (32 atoms): 320 s on 16 vCPUs (AMD EPYC).", "single points in four functionals, with PBE0's charges and bond orders, in the DFT code (32 atoms): 196 s on 16 vCPUs (AMD EPYC).", "PBE0-D3(BJ) relaxations and vibrations, in the DFT code (5 atoms): 79 s on 4 vCPUs (AMD EPYC).", "single points in four functionals, with PBE0's charges and bond orders, in the DFT code (5 atoms): 34 s on 4 vCPUs (AMD EPYC).", "PBE0-D3(BJ) relaxations and vibrations, in the DFT code (27 atoms): 251 s on 8 vCPUs (AMD EPYC).", "single points in four functionals, with PBE0's charges and bond orders, in the DFT code (27 atoms): 218 s on 8 vCPUs (AMD EPYC).", "CCSD(T) in a triple-zeta basis, and MP2 in a quadruple-zeta one, in the DFT code, 2 runs (27 to 32 atoms): 65 to 80 s each on one H200.", "CCSD(T) in a triple-zeta basis, and MP2 in a quadruple-zeta one, in the DFT code (5 atoms): 53 s on 4 vCPUs (AMD EPYC).", "PBE0-D3(BJ) single points of the two unrelaxed fragments, in the DFT code (27 atoms): 17 s on 8 vCPUs (AMD EPYC)."]}